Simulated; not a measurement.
{"formula": "Li2MgPd3O8", "space_group": "R-3m", "property": "band gap", "method": {"name": "HSE06, without phonons or spin–orbit coupling, but for the values that name the coupling", "program": "dft", "known_error": "We have no test on such crystals, and in our tests on nine compounds of Pd, Pt or Ir without moments, none an oxide, fluoride or chloride, HSE06 missed the measured gap by 0.3 eV on average, either way."}, "notes": ["If this gap lies between the filled and the empty d levels of Pd, excitations within that shell can absorb light far below it.", "HSE06's band edges were sought on its k-mesh, at points where the ground state's bands lie at or near their edges, and where its own levels pointed to a narrower gap. So a place that symmetry doesn't fix is usually taken from those bands, and is only rough.", "Coordinates of k are in the reciprocal axes of the conventional cell."], "structure": {"cell": {"a": 6.006, "c": 14.638}, "sites": [["Li", "6c", 0, 0, 0.3898], ["Mg", "3a", 0, 0, 0], ["Pd", "9d", 0.5, 0, 0.5], ["O", "6c", 0, 0, 0.2369], ["O", "18h", 0.1523, 0.8477, 0.09]], "relaxed_in": "r²SCAN", "starting_structure": "a guess, made by putting other elements into another crystal's structure, and relaxing or resizing it with learned potentials"}, "values": {"band_gap_eV": 2.91, "gap_type": "direct", "valence_top_at": "near k = (0, 0.45, 1.05)", "conduction_bottom_at": "near k = (0, 0.45, 1.05)", "least_direct_gap_eV": 2.91, "band_gap_with_spin_orbit_eV": 2.92}, "ground_state": {"method": "r²SCAN", "program": "dft", "energy_above_hull_meV_per_atom": 0, "band_gap_eV": 1.43, "magnetic_order": "none"}, "notes_on_the_results": {"notes": ["The gap with spin–orbit coupling is HSE06's, plus the 0.01 eV that the coupling adds to the gap in r²SCAN on this structure."]}, "run_times": {"this_property": ["HSE06 single point with band energies (14 atoms, 98 k-points, bands at 4 k-points): 21 s on 16 vCPUs (AMD EPYC).", "r²SCAN+SOC single point with band energies (14 atoms, 4×4×4 k-mesh, with a search for the band edges over many further k-points): 4 s on 16 vCPUs (AMD EPYC).", "Together these used 6.7 vCPU-minutes.", "Of these, the runs added for a study of the band edges with spin–orbit coupling (methods run: r²SCAN+SOC) used 64 vCPU-seconds.", "A calculation may also rest on runs that weren't added for it."]}}